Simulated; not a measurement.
{"formula": "Sr4SbP2", "space_group": "I-42d", "property": "plasma frequency and Fermi velocity", "method": {"name": "r²SCAN+rVV10", "program": "The DFT code and BoltzTraP2 26.3.1", "known_error": "In our tests on 28 metals, its plasma frequencies missed the measured ones by 13% in the median and were mostly too high, most of all in the magnets Fe and FeSn, at 1.7 and 2.6 times the measured."}, "notes": ["BoltzTraP2 interpolated the bands from 59 irreducible k-points. The sums over the Fermi surface are at 300 K, without spin–orbit coupling. The plasma frequency is Drude's, unscreened. All electrons are taken to have one mean free path λ, which isn't calculated. Correlations that make electrons heavier are left out."], "structure": {"cell": {"a": 9.514, "c": 9.401}, "sites": [["Sr", "16e", 0.0723, 0.1733, 0.3145], ["Sb", "4a", 0, 0, 0], ["P", "8d", 0.3761, 0.25, 0.125]], "relaxed_in": "r²SCAN+rVV10", "starting_structure": "a calculated one from the Alexandria database"}, "values": {"plasma_frequency_eV": 1.69, "rms_fermi_velocity_1e5_m_per_s": 1.87, "resistivity_times_mean_free_path_1e-16_ohm_m2": 37.1, "lowest_plasma_frequency_eV": 1.64, "highest_plasma_frequency_eV": 1.71, "resistivity_times_mean_free_path_along_best_axis_1e-16_ohm_m2": 36.4, "resistivity_times_mean_free_path_along_worst_axis_1e-16_ohm_m2": 38.5}, "ground_state": {"method": "r²SCAN+rVV10", "program": "dft", "energy_above_hull_meV_per_atom": 84, "magnetic_order": "none"}, "notes_on_the_results": {"notes": ["The plasma frequency is 1.71 eV in the ab plane and 1.64 along c, with a root mean square of 1.69. On their own k-mesh, these sums have 0.95 states per eV and atom at the Fermi level.", "The resistivity times λ is 36.4 × 10⁻¹⁶ Ω m² in the ab plane and 38.5 along c, with a harmonic mean of 37.1."]}, "run_times": {"this_property": ["r²SCAN+rVV10 single point with band energies, 3 runs (14 atoms, 5×5×5 k-mesh): from 14 s (bands at 27 k-points) to 30 s (bands at 320 k-points) on 16 vCPUs, summing to 58 s.", "BoltzTraP2, band interpolation and Boltzmann transport, 2 runs (14 atoms, 6 bands): 2 s (27 irreducible k-points) and 3 s (59 irreducible k-points) on 4 vCPUs (AMD EPYC).", "Together these used 16 vCPU-minutes."]}}